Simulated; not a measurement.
{"formula": "C11H14ClN3O3S", "space_group": "P-1", "property": "band gap", "method": {"name": "HSE06, without phonons or spin–orbit coupling, but for the values that name the coupling", "program": "dft", "known_error": ""}, "notes": ["HSE06's band edges were sought on its k-mesh, at points where the ground state's bands lie at or near their edges, and where its own levels pointed to a narrower gap. So a place that symmetry doesn't fix is usually taken from those bands, and is only rough.", "Coordinates of k are in the reciprocal axes of the conventional cell."], "values": {"band_gap_eV": 2.7, "gap_type": "indirect", "valence_top_at": "zone-boundary point k = (0.5, 0.5, 0)", "conduction_bottom_at": "zone-boundary point k = (0, 0.5, 0)", "least_direct_gap_eV": 2.75, "least_direct_gap_at": "near k = (0.33, 0.53, −0.13)", "band_gap_with_spin_orbit_eV": 2.7}, "structure": {"cell": {"a": 7.601, "b": 8.588, "c": 10.931, "alpha": 67.55, "beta": 77.97, "gamma": 74.47}, "sites": [["C", "2i", 0.0467, 0.1178, 0.2879], ["C", "2i", 0.0758, 0.1598, 0.0605], ["C", "2i", 0.1233, 0.2588, 0.2614], ["C", "2i", 0.1427, 0.2968, 0.3791], ["C", "2i", 0.1563, 0.2985, 0.0285], ["C", "2i", 0.1804, 0.3495, 0.1289], ["C", "2i", 0.2609, 0.6271, 0.4316], ["C", "2i", 0.3125, 0.6686, 0.5319], ["C", "2i", 0.3563, 0.8212, 0.5167], ["C", "2i", 0.3902, 0.6713, 0.7396], ["C", "2i", 0.3978, 0.8237, 0.6358], ["H", "2i", -0.0002, 0.0399, 0.3875], ["H", "2i", 0.0428, 0.0319, 0.7868], ["H", "2i", 0.0497, 0.1173, 0.9863], ["H", "2i", 0.1528, 0.2313, 0.6483], ["H", "2i", 0.1953, 0.5407, 0.2616], ["H", "2i", 0.1991, 0.3653, 0.925], ["H", "2i", 0.2441, 0.4591, 0.1026], ["H", "2i", 0.27, 0.1462, 0.7682], ["H", "2i", 0.2624, 0.7227, 0.3308], ["H", "2i", 0.3563, 0.9261, 0.4222], ["H", "2i", 0.4141, 0.6385, 0.8415], ["H", "2i", 0.4295, 0.9331, 0.6462], ["H", "2i", 0.4551, 0.9491, 0.8985], ["H", "2i", 0.4655, 0.8857, 0.1426], ["O", "2i", 0.1265, 0.1893, 0.4921], ["O", "2i", 0.1423, 0.1856, 0.7457], ["O", "2i", 0.4845, 0.0485, 0.8218], ["N", "2i", 0.0243, 0.0735, 0.1885], ["N", "2i", 0.1797, 0.4517, 0.3554], ["N", "2i", 0.2179, 0.481, 0.4597], ["S", "2i", 0.3306, 0.5254, 0.6928], ["Cl", "2i", 0.3389, 0.7458, 0.064]], "relaxed_in": "r²SCAN+rVV10", "starting_structure": "a measured one from the Crystallography Open Database"}, "ground_state": {"method": "r²SCAN+rVV10", "program": "dft", "energy_above_hull_meV_per_atom": 223, "band_gap_eV": 1.98, "magnetic_order": "none"}, "notes_on_the_results": {"notes": ["Spin–orbit coupling doesn't change the gap in r²SCAN on this structure, and so is taken not to change HSE06's.", "The remaining notes are on the crystal's structure and ground state.", "Its volume ends 7% smaller than in the measured structure from which it began. The calculation leaves out thermal and zero-point expansion."]}, "run_times": {"this_property": ["HSE06 single point with band energies (66 atoms, 18 k-points, bands at 8 k-points): 64 s on 32 vCPUs (Intel Xeon).", "r²SCAN single point, 2 runs (66 atoms): 14 s (18 k-points) and 23 s (75 k-points) on 16 vCPUs.", "r²SCAN single point with band energies, 2 runs (66 atoms, 18 k-points): 24 s (bands at 68 k-points) and 59 s (bands at 96 k-points) on 16 vCPUs.", "r²SCAN+SOC single point with band energies (66 atoms, 18 k-points, with a search for the band edges over many further k-points): 25 s on 16 vCPUs (AMD EPYC).", "Together these used 73 vCPU-minutes.", "Of these, the runs added for a study of the band edges with spin–orbit coupling (methods run: r²SCAN, r²SCAN+SOC) used 39 vCPU-minutes.", "A calculation may also rest on runs that weren't added for it."]}}